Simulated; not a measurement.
{"material": "amorphous SiO₂/largely crystalline HfO₂ with an oxide layer of 75% Ba and 25% Gd", "family": "dipole layers between amorphous silica and largely crystalline hafnia", "design": {"dopant": "Gd", "codopant": "Ba", "share": 75}, "added_cations_1e14_per_cm2": {"Ba": 5.44, "Gd": 1.81}, "method": "Learned potentials made this structure. NEP89 quenched the two films, and PET-MAD relaxed them, and then, with every mass set to 25 u, melted the middle of the stack at 5000 K, held it at 3200 K for 4.5 ps, cooled it to 1400 K in 9 ps and then to 100 K, and relaxed it. r²SCAN in VASP at 420 eV (PAW, Γ point, dipole correction) then relaxed it for up to 12 steps, towards 0.12 eV/Å. Atoms tagged 0 stayed where the potentials put them, and those tagged 2 moved as one body. A threshold shift is the vacuum step of a blank, which is the same stack with a layer of HfO₂, less this stack's. The learned potential is poor for open 4f shells, so it melted Y in place of Gd, and only the DFT relaxation tells the two apart. There Gd is trivalent, with its 4f electrons held in the core, so their levels are left out of the gap. Our DFT code has no PAW file of Eu, Gd or Yb with 4f in the core, so VASP calculated these cells. The undoped ones are our DFT code's.", "check_against_measurements": "This method missed its check: for six elements, differences between mean shifts were 0.32 V off, where 0.25 was allowed and predicting no change gives 0.44. That supports a large change's direction, and not its size. The other quantities are unchecked. No measured shift was compared for Ba. Measured with Gd alone, in other stacks: about −0.35 V from a cap of unknown dose, though +0.11 V without the gate's silicon overlayer (Caraveo-Frescas et al., Applied Physics Letters, 2012).", "limits": "There is no silicon channel, gate metal or fixed charge, and the layer was put at the interface by hand. The potentials have no explicit long-range electrostatics. PET-MAD's energies favour large dipoles more than r²SCAN's do, so it probably exaggerates differences between layers. The slab's free faces can set its gap. The melt's height is fixed by an assumed volume for each oxide, which the added thickness mostly repeats.", "note": "This is one small glass. Its step scatters from glass to glass by 0.6 to 1.2 V, depending on the layer, so only the mean of many is a prediction. A state's shares are of its weight inside VASP's PAW spheres, and another division would give other shares.", "zero_of_the_shifts": "The blank only adds HfO₂ to HfO₂, which should shift nothing, yet its vacuum step lies 0.26 ± 0.05 V from that of the stack with no layer, for an unknown cause. So the zero of these shifts is unsure by about that much, and those from the blank were mostly more negative than the measured ones.", "threshold_shift_of_all_cells_V": {"mean": -1.005, "standard_error": 0.079, "cells": 126, "mean_from_the_stack_with_no_layer": -0.74}, "r2SCAN": {"vacuum_step_hafnia_less_silica_eV": -0.311, "slab_gap_eV": 4.035, "highest_filled_state_shares": {"Si": 0.0, "O": 0.9, "Hf": 0.01, "Ba": 0.02, "Gd": 0.07}, "lowest_empty_state_shares": {"Si": 0.19, "O": 0.47, "Hf": 0.09, "Ba": 0.11, "Gd": 0.14}, "threshold_shift_V": -1.29, "largest_force_left_eV_per_angstrom": 0.423, "dopants": {"Ba": {"effective_coordination_number": 5.59, "oxygen_bond_angstrom": 2.727, "share_of_its_oxygens_on_Si": 0.3, "share_of_its_oxygens_on_Hf": 0.73}, "Gd": {"effective_coordination_number": 4.46, "oxygen_bond_angstrom": 2.22, "share_of_its_oxygens_on_Si": 0.5, "share_of_its_oxygens_on_Hf": 0.4}}, "Si_O_Si_bridges": 44, "oxygens_on_one_Si": 8, "O_O_bonds": 0}, "structure_from_the_learned_potentials": {"cell_angstrom": [10.5, 10.5, 30.0], "elements": "Si Si Si Si O Si O O O O O O O O Si O Si O O O O Si Si O Si O Si Si O Si O Si O O Si O O Si Si O Si O O O Si O Si O O O O O O O O Si O O O Si O O O O O O Si O O O Si O O O O Hf Hf Hf O O Hf O Hf O Hf O O Hf O O Hf Hf O O Hf Hf O O Hf Hf O O O O Hf O O Hf O Hf O O Hf O O O O O O O Hf O O O O Hf Hf O O O O O Hf Hf O O O O O O O O Hf Hf Ba O Gd O O Ba Gd O O Ba O Ba O O Ba O Ba", "tags": "10110101010010101001100110010000001010010001110011011111001011010101111012222222211112211112212111111122111221212121221211121121221112221212222211111111111111111", "positions_angstrom": [[4.447, 1.099, 11.218], [0.029, 0.477, 6.431], [5.129, 0.807, 14.242], [1.51, 1.026, 10.126], [0.359, 4.674, 5.792], [10.427, 2.214, 12.327], [9.82, 3.483, 7.814], [9.063, 1.331, 12.072], [0.684, 6.24, 8.002], [6.746, 1.101, 11.519], [0.181, 1.954, 5.78], [3.672, 9.9, 8.084], [9.622, 7.767, 10.19], [10.15, 7.222, 5.803], [4.523, 3.865, 9.723], [7.643, 7.976, 5.881], [10.25, 6.47, 9.315], [6.54, 6.491, 7.679], [8.519, 3.264, 5.511], [4.87, 10.208, 10.46], [1.0, 8.171, 12.077], [5.299, 6.483, 8.691], [2.772, 0.63, 7.482], [5.511, 9.728, 14.152], [8.084, 1.374, 10.681], [7.267, 3.893, 7.734], [9.726, 9.904, 8.952], [3.135, 5.009, 12.056], [4.418, 3.445, 8.183], [9.18, 8.419, 6.308], [9.658, 9.838, 5.632], [4.358, 3.107, 6.612], [4.987, 6.878, 5.6], [2.139, 1.494, 8.71], [0.111, 5.058, 12.998], [1.559, 10.446, 6.64], [3.173, 6.651, 11.898], [0.732, 6.16, 6.372], [6.57, 6.749, 6.091], [5.193, 7.952, 9.34], [3.713, 6.039, 6.263], [9.44, 8.628, 7.927], [3.912, 6.239, 7.867], [4.927, 2.496, 10.492], [4.122, 9.163, 9.479], [4.152, 4.548, 13.188], [8.556, 4.02, 8.688], [9.779, 0.637, 7.876], [4.153, 1.332, 15.42], [9.709, 6.227, 12.315], [2.232, 6.563, 5.87], [0.598, 2.17, 10.834], [5.497, 5.22, 9.743], [9.014, 8.824, 12.606], [8.28, 2.876, 9.925], [9.893, 7.782, 11.832], [7.074, 5.351, 5.44], [8.817, 5.601, 9.011], [9.764, 3.696, 12.67], [9.993, 3.36, 6.203], [1.073, 6.303, 10.323], [2.79, 0.859, 11.083], [3.708, 4.437, 5.915], [0.6, 10.155, 9.841], [3.584, 1.677, 6.523], [1.593, 4.641, 12.468], [7.146, 3.866, 6.109], [3.238, 4.37, 10.558], [2.768, 8.48, 10.082], [8.483, 0.007, 9.858], [2.042, 7.418, 11.035], [5.812, 2.971, 5.879], [3.44, 7.851, 19.31], [0.738, 6.635, 24.507], [7.741, 6.635, 24.5], [4.241, 0.016, 23.029], [5.99, 2.681, 24.13], [7.74, 0.018, 23.031], [5.99, 4.151, 22.737], [9.492, 6.68, 22.544], [9.489, 2.68, 24.136], [0.882, 7.416, 19.529], [1.916, 8.604, 18.17], [3.07, 9.548, 16.548], [0.327, 6.194, 16.378], [5.991, 6.679, 22.544], [9.491, 4.151, 22.746], [3.713, 0.783, 17.359], [7.441, 4.095, 15.638], [4.354, 5.541, 20.948], [8.662, 8.681, 16.675], [7.741, 5.266, 23.026], [7.736, 3.828, 24.557], [7.761, 5.393, 20.876], [0.741, 5.268, 23.032], [9.383, 2.676, 20.49], [4.247, 0.148, 20.933], [10.441, 9.287, 17.874], [2.295, 0.987, 20.518], [2.521, 6.362, 20.328], [8.663, 10.183, 15.335], [0.779, 1.649, 13.54], [2.487, 1.432, 22.547], [2.489, 9.404, 22.746], [9.279, 9.854, 19.599], [0.692, 10.42, 20.896], [2.507, 5.06, 18.854], [0.738, 0.018, 23.032], [5.992, 1.428, 22.546], [5.935, 4.396, 20.291], [2.486, 6.682, 22.548], [4.698, 2.803, 20.246], [4.24, 5.267, 23.028], [5.452, 0.831, 18.327], [4.242, 6.633, 24.502], [6.008, 5.231, 18.564], [9.489, 9.403, 22.74], [4.241, 3.826, 24.555], [7.006, 7.539, 16.372], [5.991, 9.4, 22.74], [5.899, 1.227, 20.307], [7.61, 0.037, 20.855], [9.364, 6.48, 17.824], [0.74, 1.386, 24.507], [7.873, 9.77, 18.179], [9.626, 6.27, 20.081], [2.49, 2.68, 24.132], [2.002, 7.143, 16.705], [7.739, 9.077, 24.557], [0.737, 9.078, 24.558], [0.566, 4.22, 16.8], [0.754, 5.417, 21.002], [1.304, 3.639, 18.526], [2.489, 7.93, 24.134], [4.241, 9.075, 24.556], [0.74, 3.828, 24.56], [9.443, 1.379, 19.098], [7.74, 1.385, 24.506], [2.526, 2.37, 17.505], [4.239, 1.384, 24.501], [2.49, 4.153, 22.743], [9.49, 1.431, 22.55], [5.99, 7.929, 24.13], [9.489, 7.929, 24.13], [6.799, 3.8, 13.278], [9.759, 4.2, 19.28], [7.484, 5.548, 17.099], [6.583, 1.526, 14.403], [1.117, 2.573, 20.285], [6.047, 8.018, 20.231], [7.628, 10.295, 13.368], [2.479, 0.016, 18.805], [0.392, 5.351, 14.526], [0.809, 9.687, 14.489], [7.34, 2.771, 20.26], [7.748, 1.714, 16.901], [4.45, 1.288, 12.838], [8.696, 8.015, 20.144], [4.57, 7.724, 15.582], [9.979, 7.745, 15.444], [2.311, 3.284, 14.93]]}, "structure_after_r2SCAN": {"cell_angstrom": [10.5, 10.5, 30.0], "elements": "Si Si Si Si O Si O O O O O O O O Si O Si O O O O Si Si O Si O Si Si O Si O Si O O Si O O Si Si O Si O O O Si O Si O O O O O O O O Si O O O Si O O O O O O Si O O O Si O O O O Hf Hf Hf O O Hf O Hf O Hf O O Hf O O Hf Hf O O Hf Hf O O Hf Hf O O O O Hf O O Hf O Hf O O Hf O O O O O O O Hf O O O O Hf Hf O O O O O Hf Hf O O O O O O O O Hf Hf Ba O Gd O O Ba Gd O O Ba O Ba O O Ba O Ba", "tags": "10110101010010101001100110010000001010010001110011011111001011010101111012222222211112211112212111111122111221212121221211121121221112221212222211111111111111111", "positions_angstrom": [[4.563, 1.105, 11.194], [0.029, 0.477, 6.431], [4.988, 0.747, 14.238], [1.537, 1.0, 10.142], [0.359, 4.674, 5.792], [10.328, 2.12, 12.35], [9.82, 3.483, 7.814], [8.92, 1.311, 12.074], [0.684, 6.24, 8.002], [6.615, 1.111, 11.428], [0.181, 1.954, 5.78], [3.672, 9.9, 8.084], [9.606, 7.771, 10.171], [10.15, 7.222, 5.803], [4.504, 3.894, 9.712], [7.643, 7.976, 5.881], [10.244, 6.474, 9.312], [6.54, 6.491, 7.679], [8.519, 3.264, 5.511], [4.893, 10.182, 10.437], [0.946, 8.147, 12.087], [5.299, 6.483, 8.691], [2.772, 0.63, 7.482], [5.303, 9.651, 14.145], [8.01, 1.366, 10.654], [7.267, 3.893, 7.734], [9.726, 9.904, 8.952], [3.052, 4.967, 12.014], [4.418, 3.445, 8.183], [9.18, 8.419, 6.308], [9.658, 9.838, 5.632], [4.358, 3.107, 6.612], [4.987, 6.878, 5.6], [2.139, 1.494, 8.71], [0.07, 5.008, 12.938], [1.559, 10.446, 6.64], [3.102, 6.615, 11.935], [0.732, 6.16, 6.372], [6.57, 6.749, 6.091], [5.188, 7.95, 9.332], [3.713, 6.039, 6.263], [9.44, 8.628, 7.927], [3.912, 6.239, 7.867], [4.915, 2.557, 10.499], [4.108, 9.153, 9.482], [4.036, 4.463, 13.152], [8.556, 4.02, 8.688], [9.779, 0.637, 7.876], [3.99, 1.29, 15.387], [9.659, 6.16, 12.237], [2.232, 6.563, 5.87], [0.554, 2.073, 10.88], [5.496, 5.232, 9.744], [8.942, 8.749, 12.594], [8.255, 2.868, 9.909], [9.848, 7.737, 11.819], [7.074, 5.351, 5.44], [8.817, 5.601, 9.011], [9.725, 3.625, 12.723], [9.993, 3.36, 6.203], [1.06, 6.309, 10.311], [2.858, 0.861, 11.028], [3.708, 4.437, 5.915], [0.613, 10.133, 9.817], [3.584, 1.677, 6.523], [1.507, 4.556, 12.337], [7.146, 3.866, 6.109], [3.196, 4.416, 10.486], [2.769, 8.467, 10.112], [8.464, 0.009, 9.841], [2.01, 7.417, 11.053], [5.812, 2.971, 5.879], [3.149, 7.735, 19.164], [0.404, 6.562, 24.349], [7.407, 6.561, 24.342], [3.907, -0.057, 22.871], [5.656, 2.607, 23.972], [7.406, -0.055, 22.873], [5.656, 4.078, 22.579], [9.159, 6.606, 22.386], [9.156, 2.607, 23.978], [0.588, 7.451, 19.545], [1.617, 8.58, 18.133], [2.772, 9.546, 16.464], [0.101, 6.119, 16.28], [5.658, 6.605, 22.386], [9.157, 4.078, 22.588], [3.414, 0.753, 17.282], [7.216, 3.985, 15.561], [3.994, 5.435, 20.79], [8.408, 8.499, 16.696], [7.407, 5.192, 22.869], [7.402, 3.755, 24.399], [7.422, 5.328, 20.716], [0.407, 5.194, 22.874], [9.028, 2.649, 20.389], [3.916, 0.082, 20.802], [10.164, 9.246, 17.792], [1.973, 0.991, 20.382], [2.189, 6.274, 20.181], [8.445, 10.004, 15.319], [0.636, 1.502, 13.568], [2.153, 1.358, 22.389], [2.155, 9.331, 22.588], [8.977, 9.804, 19.539], [0.383, 10.39, 20.749], [2.005, 5.066, 18.618], [0.404, -0.055, 22.875], [5.658, 1.355, 22.389], [5.585, 4.293, 20.167], [2.153, 6.609, 22.391], [4.344, 2.706, 20.122], [3.906, 5.193, 22.87], [5.152, 0.738, 18.231], [3.908, 6.56, 24.344], [5.637, 5.006, 18.401], [9.156, 9.329, 22.583], [3.907, 3.752, 24.397], [6.764, 7.357, 16.413], [5.657, 9.327, 22.582], [5.564, 1.145, 20.194], [7.282, -0.037, 20.721], [9.166, 6.512, 17.764], [0.406, 1.312, 24.35], [7.606, 9.67, 18.083], [9.322, 6.245, 19.984], [2.156, 2.607, 23.975], [1.684, 7.192, 16.614], [7.405, 9.003, 24.399], [0.403, 9.005, 24.4], [0.104, 4.11, 16.633], [0.427, 5.317, 20.85], [0.874, 3.573, 18.358], [2.155, 7.857, 23.976], [3.907, 9.002, 24.398], [0.407, 3.755, 24.402], [9.104, 1.322, 19.025], [7.407, 1.312, 24.348], [2.181, 2.316, 17.417], [3.906, 1.31, 24.344], [2.156, 4.079, 22.586], [9.156, 1.358, 22.392], [5.657, 7.855, 23.972], [9.155, 7.856, 23.972], [6.631, 3.691, 13.228], [9.349, 4.157, 19.125], [7.318, 5.333, 17.132], [6.464, 1.415, 14.411], [0.747, 2.533, 20.125], [5.731, 7.958, 20.093], [7.47, 10.153, 13.37], [2.219, -0.048, 18.726], [0.465, 5.396, 14.42], [0.586, 9.547, 14.622], [6.995, 2.692, 20.155], [7.51, 1.572, 16.842], [4.437, 1.299, 12.81], [8.365, 7.961, 20.027], [4.342, 7.67, 15.656], [9.638, 7.545, 15.345], [2.165, 3.213, 14.85]]}, "run_times": ["melt and quench of 2 cells with the learned potential PET-MAD, 64 runs (161 atoms): 1,948 to 7,378 s each on 4 vCPUs (AMD EPYC, Intel Xeon).", "r²SCAN relaxation in VASP, 126 runs (161 atoms): 1,208 to 7,001 s each on 16 vCPUs (AMD EPYC, Intel Xeon).", "HSE06 single point in VASP, 4 runs (161 atoms): 1,937 to 2,268 s each on 16 vCPUs (AMD EPYC)."]}